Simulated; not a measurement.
{"formula": "BaSi2TeO8", "space_group": "C2/m", "property": "orbital make-up of the electronic states", "method": {"name": "r²SCAN, with Löwdin's projections of the states", "program": "our DFT code", "known_error": "In our tests on 61 crystals, our DFT code and VASP agreed within 0.05 eV on a centre and 1 point on a share nine times in ten, but another choice of orbitals often changes a share by 10 to 60% of itself, and typically moves a centre by 0.1 eV, or by 0.3 for an early metal's d and 0.7 for a metal's p."}, "notes": ["Our DFT code projects the states on free atoms' orbitals, made orthogonal by Löwdin's method, and our own script averages over energy, so counts and shares are approximate.", "A shell's centre is the mean energy of the middle 80% of its filled states, over all its element's atoms, and its marks are the means around their 10% and 90% points. Its count includes its share of the bonds, so a formally empty shell has one too.", "What a shell has below the lowest energy that is counted, as in the 2s bands of N, O and F, is left out, so its count can be short.", "Energies are from the valence-band top, and states are counted down to −12 eV, or −17 for Ba 5p and Te 5s. A shell may have gaps between its marks, so its centre is a mean and needn't be a level. Weight in a distant band can pull a mark far out, and the centre too.", "The shares of the highest filled and the lowest empty state are means over any states that are degenerate with them. Those within 0.3 eV can differ, since a flatter band nearby can outweigh that state.", "The rest of the states lies in shells that aren't named, such as most elements' outer s, or in no orbital, as between the atoms. Most metals' empty p shells aren't projected on, so their neighbours' counts and shares take in part of that weight.", "The empty d shell of Ba is projected on for the shares, and not for the counts.", "The d shell of Ba is wide enough to take in part of the neighbours' states, so its weight in the filled states can be too high.", "These states are calculated without spin–orbit coupling, which would split Ba 5p and Te 5p.", "The remaining notes are on the crystal's structure and ground state.", "The gap in r²SCAN is typically 20 to 30% too narrow, by our tests."], "values": {"filled_shells": {"Ba 5p": {"electrons_per_atom": 5.9, "centre_eV": -10.04, "lower_mark_eV": -10.2, "upper_mark_eV": -9.4}, "Si 3p": {"electrons_per_atom": 0.9, "centre_eV": -4.41, "lower_mark_eV": -8.6, "upper_mark_eV": -1.0}, "Te 5s": {"electrons_per_atom": 0.7, "centre_eV": -11.28, "lower_mark_eV": -11.8, "upper_mark_eV": -7.8}, "Te 5p": {"electrons_per_atom": 1.3, "centre_eV": -7.21, "lower_mark_eV": -8.5, "upper_mark_eV": -4.0}, "O 2p": {"electrons_per_atom": 5.1, "centre_eV": -2.84, "lower_mark_eV": -7.1, "upper_mark_eV": -0.5}}, "shares_within_0.3_eV_of_the_valence_band_top_percent": {"O 2p": 94, "Si 3p": 2, "Ba 5d": 1, "the rest": 3}, "shares_within_0.3_eV_of_the_conduction_band_bottom_percent": {"O 2p": 39, "Te 5s": 36, "Si 3p": 5, "Ba 5d": 1, "the rest": 19}, "shares_of_the_highest_filled_state_percent": {"O 2p": 96, "Ba 5d": 1, "Si 3p": 1, "the rest": 1}, "shares_of_the_lowest_empty_state_percent": {"O 2p": 33, "Te 5s": 30, "Si 3p": 2, "the rest": 34}}, "structure": {"cell": {"a": 8.085, "b": 5.261, "c": 7.992, "beta": 93.94}, "sites": [["Ba", "2a", 0, 0, 0], ["Si", "4i", 0.3669, 0, 0.7025], ["Te", "2c", 0, 0, 0.5], ["O", "4i", 0.2318, 0, 0.5405], ["O", "4i", 0.3119, 0, 0.8867], ["O", "8j", 0.0153, 0.2472, 0.3259]], "relaxed_in": "r²SCAN", "starting_structure": "a calculated one from the Alexandria database"}, "ground_state": {"method": "r²SCAN", "program": "our DFT code", "energy_above_hull_meV_per_atom": 68, "magnetic_order": "none"}, "notes_on_the_results": {"notes": ["The highest energy at which Ba 5p holds most of the states is −9.88 eV, and the next band begins 0.90 eV above that."]}, "run_times": {"this_property": ["Our DFT code, r²SCAN single point with density of states, 2 runs (12 atoms, 144 k-points, 1,183-point k-mesh for the density of states): 18 to 21 s each on 16 vCPUs (AMD EPYC).", "Of these, the runs added for the analysis of the shells (methods run: r²SCAN) used 4.8 vCPU-minutes.", "Of these, the runs added for the analysis of the band edges (methods run: r²SCAN) used 5.6 vCPU-minutes.", "A calculation may also rest on runs that weren't added for it."]}}